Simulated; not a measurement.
{"material": "amorphous Si₀.₆La₀.₄O₁.₈ on monolayer MoS₂", "family": "amorphous insulators on monolayer channels", "design": {"channel": "MoS2", "host": "Si", "guest": "La", "share": 0.4, "nitrogen": 0}, "what": "band alignment of amorphous Si₀.₆La₀.₄O₁.₈ and monolayer MoS₂, as the mean of 16 stacks", "method": "A stack is periodic, with one perfect trigonal prismatic sheet of 12 formula units between the two faces of a film of the insulator. The film was melted and quenched alone by the learned potential PET-MAD, with every mass set to 25 u, and four hydrogens on each face, which extra anions balance (two H₂O in an oxide). Restraints kept it within 21 Å, the anions apart, and each hydrogen on an anion near its face. That potential, with D3's dispersion, laid the sheet on the film and set the stack's height. Then r²SCAN+rVV10 relaxed its atoms for up to about eight steps at Γ, and r²SCAN at one other k-point lined up the sheet and the film's middle by the potentials at their atoms. The insulator's edges are medians over 6 cells of the glass alone, which PET-MAD quenched and r²SCAN relaxed. They are from PBE0 with 1/ε∞ of exact exchange, in one snapshot of PET-MAD's zero-point and 300 K vibrations. The sheet is cut from the 2H crystal, as r²SCAN+rVV10 relaxes that. Its edges are the free sheet's in HSE06, each moved as spin–orbit coupling moves r²SCAN's. The code is our DFT code, but for the crystal, the spin–orbit shifts and the glass's ε∞, which are VASP's. The optical permittivity is from r²SCAN in VASP.", "check_against_measurements": {"summary": "This method failed its check, against 20 barriers for holes by photoemission on MoS₂ and WS₂ of one or more layers. A change of insulator was 1.31 eV off (root mean square), where 0.5 was allowed and predicting no change gives 1.28. The values were 1.0 eV off, and the worst, one each of TiO₂ and ZnO, 2.5 eV. Three changes of channel on silica were 0.95 eV off, against 0.57. Six conduction edges by internal photoemission were from 0.4 eV too low to 1.4 eV too high. These figures are from before hydrogen was tethered to the anions in the melt. The channel's gap, which the barrier for electrons subtracts, is unchecked, as are the density, the permittivity and the bonds.", "properties": {}}, "caveats": ["The barriers rest on the dipoles of the film's faces, which the potential and the assumed amount of hydrogen set, and the standard errors leave that out. The potential feels no long-range field, and nothing keeps a film unpolarised. So a stack's barriers are for the film's middle, between faces whose own can differ by 2 eV. An insulator that is grown on a sheet may meet it quite differently, and its screening of the sheet's gap isn't included.", "A stack has a gap if r²SCAN gives it over 0.3 eV at its one k-point. The others are averaged in, and the mean is unsound if they are the majority.", "By our own rule, a cell is partly crystallised if its cations' strongest Bragg peak is over half a perfect crystal's. Glassy ones have 0.15 to 0.4 of it, and some lie between.", "The hybrid's gaps of these glasses can miss those of real films by about 2 eV either way. Silica's is 9.9 eV against a measured 8.9 (Afanas'ev and Stesmans, 2000).", "The quick quench leaves defects in some films, such as molecules of water, or silicon with under four anions."], "against_photoemission": "This very pair wasn't compared. In the check's SiO₂ on monolayer MoS₂, the insulator's conduction edge over the channel's valence edge is 1.41 eV above one group's measured value. In the check's SiO₂ on multilayer MoS₂, the insulator's conduction edge over the channel's valence edge is 0.97 eV above one group's measured value. This design may miss by another amount.", "percent_of_stacks_with_a_gap": 100.0, "channel_gap_ev": 2.088, "values": {"electron_barrier_ev": 3.335, "hole_barrier_ev": 1.93, "insulator_gap_ev": 7.354, "density_g_cm3": 4.076, "optical_permittivity": 2.962}, "standard_errors_of_sampling": {"electron_barrier_ev": 0.137, "hole_barrier_ev": 0.136, "insulator_gap_ev": 0.047, "density_g_cm3": 0.04, "optical_permittivity": 0.028}, "standard_deviation_between_stacks_ev": 0.475, "with_the_glass_edges_from": {"r2scan": {"electron_barrier_ev": 2.378, "hole_barrier_ev": 0.378}, "hse06": {"electron_barrier_ev": 2.828, "hole_barrier_ev": 1.125}, "dielectric_dependent_pbe0_at_rest": {"electron_barrier_ev": 3.464, "hole_barrier_ev": 2.069}}, "partly_crystallised_but_counted_with_the_rest": {"stacks": "0 of 16", "cells_of_the_glass": "0 of 6"}, "estimate_for_four_sheets": {"how": "No such stack was calculated. Four free sheets' edges are placed by the potentials at their outermost sheet's atoms, in the monolayer's line-up. They are from a 6×6 k-mesh, which can widen the gap by about 0.1 eV.", "electron_barrier_ev": 3.343, "hole_barrier_ev": 2.47, "channel_gap_ev": 1.541}, "definitions": "The barrier for holes is the channel's valence edge less the insulator's, and that for electrons is the insulator's conduction edge less the channel's. By our own rule, the glass's valence edge passes over one filled level for every 20 anions, which in oxides usually puts it 0.2 to 0.7 eV under the highest, and with nitrogen can put it further. Its conduction edge passes over up to as many empty levels that are spread over fewer than ten atoms.", "run_times": ["r²SCAN and HSE06 on the channel in our DFT code, 2 runs (3 to 12 atoms): 8 to 30 s each on 16 vCPUs (AMD EPYC, Intel Xeon).", "melt, quench and vibrations of the glass with PET-MAD, 6 runs (112 atoms): 1,949 to 2,708 s each on 4 vCPUs (AMD EPYC).", "r²SCAN relaxation of the glass in our DFT code, 6 runs (112 atoms): 209 to 543 s each on 16 vCPUs (AMD EPYC).", "levels of the glass in our DFT code, once with HSE06 and twice with dielectric-dependent PBE0, 6 runs (112 atoms): 307 to 638 s each on 16 vCPUs (AMD EPYC).", "melt and quench of the film with PET-MAD, 16 runs (124 atoms): 899 to 2,274 s each on 4 vCPUs (AMD EPYC, Intel Xeon).", "relaxation of the sheet on the film with PET-MAD and D3, 16 runs (160 atoms): 466 to 1,308 s each on 4 vCPUs (AMD EPYC).", "r²SCAN+rVV10 relaxation of the stack in our DFT code, 16 runs (160 atoms): 60 to 204 s each on 16 vCPUs (AMD EPYC, Intel Xeon)."]}